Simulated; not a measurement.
{"formula": "MnFe3S4", "space_group": "P-43m", "property": "magnetic ground state among collinear orders", "method": {"name": "r²SCAN", "program": "dft", "known_error": "On insulators without a U in our tests, it told rightly whether a magnet has a net moment or is an antiferromagnet in 124 of 135, missed measured ordered moments by 0.4 μB on average, and gave an order to 9 of 22 that really have none. Its competing phases and elements may have used any of our builds. Put on one zero, their energies agreed within 0.13 meV per atom in nine of ten, but about one magnetic run in fifty ended in another state."}, "notes": ["The moments are spins alone, and a site's is that within a sphere whose radius is about 0.4 of its atom's shortest bond.", "r²SCAN's large moments can open a gap in a chalcogenide or pnictide of Fe, Co or Ni that is really a metal, as FeSe is, though a real gap may also be over twice as wide."], "caution": "Some of these results are doubtful; see the notes after them.", "structure": {"cell": {"a": 5.416}, "sites": [["Mn", "1a", 0, 0, 0], ["Fe", "3d", 0.5, 0, 0], ["S", "4e", 0.2438, 0.2438, 0.2438]], "relaxed_in": "r²SCAN", "starting_structure": "a calculated one from the Alexandria database"}, "values": {"magnetic_order": "antiferromagnetic", "kind_of_order_is_decided_in_this_method": true, "net_moment_μB_per_formula_unit": 0.0, "site_moments_μB": {"Mn": [3.14, -3.14], "Fe": [3.16, -3.16, 3.08, -3.08], "S": [0.08, -0.08, 0.01, -0.01]}, "list_of_orders": [{"order": "the ground state's order (spins opposed in 5/6 of the Fe–Mn pairs at 2.74 Å and 1/3 of the Fe–Fe pairs at 3.87 Å)", "energy_meV_per_magnetic_atom": -23}, {"order": "Fe opposed to Mn (spins opposed in all of the Fe–Mn pairs at 2.74 Å and none of the Fe–Fe pairs at 3.87 Å)", "energy_meV_per_magnetic_atom": 0}, {"order": "spins opposed in 2/3 of the Fe–Mn pairs at 2.74 Å and half of the Fe–Fe pairs at 3.87 Å", "energy_meV_per_magnetic_atom": 7.1}]}, "ground_state": {"method": "r²SCAN", "program": "dft", "energy_above_hull_meV_per_atom": 98}, "notes_on_the_results": {"notes": ["By their coarse meshes of k-points, the list's energies can be several meV off.", "Spins are opposed in 5/6 of the Fe–Mn pairs at 2.71 Å and in 1/3 of the Fe–Fe pairs at 3.83 Å.", "This is the lowest state found from eight collinear starts. The list's distances and energies, per Mn or Fe atom, are from rougher runs with fewer k-points, on the structure relaxed from parallel spins. With the two compared states relaxed and with the full k-points, this state lies 38 meV per Mn or Fe atom below the state that parallel spins led to. Some spins of a parallel start turned over by themselves, so there is no relaxed parallel state to compare with. The list leaves out further states, from +38 up.", "In its magnetic order, a distortion strains the crystal by up to 2.0% and shifts atoms by up to 0.03 Å, which is averaged out in the structure that is given. Before that averaging, 2/3 of Fe has 4 S (2 at 2.31 and 2 at 2.33 Å) and 1/3 has 4 S (2 at 2.33 and 2 at 2.35 Å)."]}}